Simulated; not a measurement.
{"formula": "HfRuSb", "space_group": "F-43m", "property": "plasma frequency and Fermi velocity", "method": {"name": "r²SCAN", "program": "The DFT code and BoltzTraP2 26.3.1", "known_error": "In our tests on 28 metals, its plasma frequencies missed the measured ones by 13% in the median and were mostly too high, most of all in the magnets Fe and FeSn, at 1.7 and 2.6 times the measured."}, "notes": ["BoltzTraP2 interpolated the bands from 120 irreducible k-points. The sums over the Fermi surface are at 300 K, without spin–orbit coupling. The plasma frequency is Drude's, unscreened. All electrons are taken to have one mean free path λ, which isn't calculated. Correlations that make electrons heavier are left out."], "values": {"plasma_frequency_eV": 4.18, "rms_fermi_velocity_1e5_m_per_s": 3.57, "resistivity_times_mean_free_path_1e-16_ohm_m2": 10.5}, "structure": {"cell": {"a": 6.283}, "sites": [["Hf", "4a", 0, 0, 0], ["Ru", "4c", 0.25, 0.25, 0.25], ["Sb", "4b", 0.5, 0.5, 0.5]], "relaxed_in": "r²SCAN", "starting_structure": "a calculated one from the Materials Project"}, "ground_state": {"method": "r²SCAN", "program": "dft", "energy_above_hull_meV_per_atom": 58, "magnetic_order": "none"}, "run_times": {"this_property": ["r²SCAN single point with band energies, 3 runs (3 atoms, 9×9×9 k-mesh): from 7 s (bands at 56 k-points) to 12 s (bands at 320 k-points) on 4 vCPUs (AMD EPYC), summing to 27 s.", "BoltzTraP2, band interpolation and Boltzmann transport, 2 runs (3 atoms, 3 bands): 6 s (56 irreducible k-points) and 6 s (120 irreducible k-points) on 4 vCPUs (AMD EPYC).", "Together these used 2.6 vCPU-minutes."]}}